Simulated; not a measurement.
{"formula": "Cd3ZnSe4", "space_group": "P-43m", "property": "lattice thermal conductivity", "of": {"temperature_K": 600}, "method": {"name": "the phonons' Boltzmann equation with three-phonon, four-phonon and isotope scattering, and wave-like tunnelling between branches, on forces from r²SCAN+rVV10", "program": "The DFT code, phono3py 4.13 and FourPhonon 1.3, with our own scripts for the force constants", "known_error": "In our tests near 300 K, some in PBEsol, crystals that were too anharmonic for this method or had imaginary modes came out at 0.3 to 4 times the measured value."}, "notes": ["Cd and Zn are ordered here on sites with like surroundings, over which a real sample may mix them at random. The conductivity is the ordered model's. Scattering by disorder is left out, so the disordered alloy's may be several times lower, above all where it mixes unlike masses.", "Wavevectors q are in the reciprocal axes of the conventional cell.", "The remaining notes are on the crystal's structure and ground state.", "The gap in r²SCAN+rVV10 is typically 20 to 30% too narrow, by our tests."], "caution": "Some of these results are doubtful; see the notes after them.", "values": {"conductivity_W_per_m_K": null}, "structure": {"cell": {"a": 5.984}, "sites": [["Cd", "3c", 0, 0.5, 0.5], ["Zn", "1a", 0, 0, 0], ["Se", "4e", 0.2376, 0.2376, 0.2376]], "relaxed_in": "r²SCAN+rVV10", "starting_structure": "a calculated one from the Materials Project"}, "ground_state": {"method": "r²SCAN+rVV10", "program": "dft", "energy_above_hull_meV_per_atom": 9, "magnetic_order": "none"}, "notes_on_the_results": {"notes": ["The conductivity isn't settled, since in displacements as large as thermal motion's at 600 K the cubic forces are 32.4% of the harmonic ones, and we trust force constants of the lattice at rest only up to 30%. Its phonons' widths are on average 6.2% of their frequencies. The fitted force constants give no imaginary phonon.", "The solution itself came to 2.04 W/(m K), as a mean over directions. That and the figures below may be far off, and count as no values. In our tests, crystals that were too anharmonic mostly came out at 0.4 to 0.9 times their measured conductivities, but CuI at 4 times. The force constants were fitted to the forces in 78 randomly displaced supercells, with Born charges found by perturbation theory with r²SCAN.", "The heat capacity is 1.53 MJ/(m³ K). In displacements as large as classical thermal motion's, the cubic forces are 32% of the harmonic ones. The strongest bonds set that figure, which says little of a loosely held atom. Over all the modes, most of which carry little heat, the phonons' widths are on average 6.2% of their frequencies, and would be 4.0% without four-phonon scattering. Four-phonon collisions make 40% of the scattering of those that carry the heat.", "Half of the heat is carried by phonons below 27 cm⁻¹, and nine tenths below 73, in a spectrum that reaches 220 and whose widest gap runs from 155 to 169. Half is carried by free paths of over 39 nm, in modes that hold 0.91% of the heat capacity. Half is carried by phonons that are faster than 1.8 km/s, and half by those that live longer than 24 ps. These medians follow whichever modes still carry the heat, so more scattering can raise them.", "By frequency, in steps of 10 cm⁻¹ from zero, the shares of the heat are 12, 20, 24, 19, 8, 5, 2, 2, 2 and 2%, with 5% above 100. By branch, counted from the lowest at each wavevector, the first 6 carry 30, 29, 19, 1, 1 and 3%, and the other 18 together 16%.", "These are the 8 modes with the largest shares of the heat on this mesh of 1,331 wavevectors, each with its number of equivalent wavevectors, its frequency, speed and lifetime, and their joint share: branch 3 at q = (1/11, 1/11, 0), ×12, 27 cm⁻¹, 3.7 km/s, 35 ps, 7.0%; branch 3 at q = (1/11, 0, 0), ×6, 18 cm⁻¹, 3.5 km/s, 57 ps, 6.1%; branch 1 at q = (1/11, 0, 0), ×6, 10 cm⁻¹, 1.9 km/s, 150 ps, 4.8%; branch 2 at q = (1/11, 0, 0), ×6, 10 cm⁻¹, 1.9 km/s, 150 ps, 4.8%; branch 1 at q = (2/11, 1/11, 0), ×24, 17 cm⁻¹, 1.9 km/s, 44 ps, 3.6%; branch 2 at q = (1/11, 1/11, 0), ×12, 17 cm⁻¹, 2.1 km/s, 42 ps, 2.8%; branch 2 at q = (3/11, 2/11, 1/11), ×48, 32 cm⁻¹, 1.7 km/s, 20 ps, 2.4%; branch 2 at q = (2/11, 1/11, 0), ×24, 24 cm⁻¹, 1.9 km/s, 30 ps, 2.4%. The modes nearest Γ also stand for the longer waves that the mesh misses, so their shares, and those of the lowest frequencies, depend on the mesh. The four-phonon rates are sampled at random, so the lifetime and share of a mode that is scattered mostly that way can be far off.", "It would be 83% higher without four-phonon scattering, the same with one isotope of each element, and the same by relaxation times, which treat every collision as resisting the flow. The rise without four-phonon scattering is more than those collisions' share suggests, partly since it rests on modes with little other scattering, which are sampled coarsely. Tunnelling between modes gives 8% of it, or 0.16 W/(m K), which is left out of the shares of the heat above. Our own correction for the longest sound waves, which phono3py's mesh samples poorly, gives 11% of the conductivity. In grains of 100 nm, whose walls scatter every phonon, it is 1.39 W/(m K), or 68% as much. Of the heat in those grains, tunnelling aside, half is carried below 34 cm⁻¹ and nine tenths below 90, and the lowest three branches carry 68%. Tunnelling isn't calculated again for the mean values without four-phonon scattering, with one isotope of each element and in grains, but is held at 0.16 W/(m K).", "By the fitted force constants, the lowest optical mode at Γ is 40 cm⁻¹, with 70% of its kinetic energy on Cd and 30% on Se; and the lowest mode of the waves that double the cell, at R, is 32 cm⁻¹, with 64% of its kinetic energy on Cd and 36% on Se. Under 40 cm⁻¹ the fit can be off by tens of cm⁻¹, and can hide a weak instability.", "At 600 K its phonons are strongly damped. Heat then also shifts their frequencies, which is left out, and can change the value by a third or more.", "A separate calculation of its harmonic spectrum, by frozen waves, found no imaginary mode at its own wavevectors."]}, "run_times": {"this_property": ["Drawing of randomly displaced supercells: 1 s on 4 vCPUs (Intel Xeon).", "r²SCAN+rVV10 single point, 48 runs: from 10 s (24 atoms, 2×2×2 k-mesh) to 64 s (40 atoms, 2×2×2 k-mesh) on 4 vCPUs, summing to 23 min.", "r²SCAN+rVV10 single point, 33 runs: from 8 s (32 atoms, 2×2×2 k-mesh) to 32 s (40 atoms, 18 k-points) on 16 vCPUs, summing to 7.4 min.", "r²SCAN+rVV10 single point (40 atoms, 9 k-points): 3 s on one H100 GPU.", "r²SCAN DFPT permittivity and Born charges with their ground state (8 atoms, 108 k-points, 500-point k-mesh for the density and further k-points of its own for the field's response): 2.0 min on 4 vCPUs (Intel Xeon Platinum 8488C).", "phono3py and FourPhonon, phonon Boltzmann transport with three-phonon scattering and randomly sampled four-phonon processes, after a fit of force constants to given forces (8 atoms, 1,331 three-phonon q-points): 51 s on 16 vCPUs (Intel Xeon).", "Together these used 3.9 vCPU-hours and 3 s of an H100."]}}